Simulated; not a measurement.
{"formula": "Pt2CuIn4", "space_group": "R-3m", "property": "electric field gradients and quadrupole couplings", "method": {"name": "r²SCAN", "program": "dft", "known_error": "These runs use's own PAW data, which differ from the ground state's."}, "notes": ["The gradients are for atoms at rest. Vzz is the tensor's principal value of largest size. A coupling is the size of eQVzz/h, for the isotope's tabulated quadrupole moment Q (Stone, IAEA, INDC(NDS)-0833, 2021). A site's number counts its element's sites in the structure's order.", "Spin–orbit coupling is left out, which can move the gradients at and beside Pt and In. In our tests it moved some heavy elements' by next to nothing, and Bi's in Bi₂Se₃ by over half.", "We haven't compared a gradient at Pt with measurement, so the known error doesn't cover it."], "caution": "Some of these results are doubtful; see the notes after them.", "values": {"sites": {"Pt": {"Vzz_1e21_V_per_m2": -14.2, "asymmetry": 0.0, "Vzz_axis": "along c (along its bonds to Cu and In)"}, "Cu": {"Vzz_1e21_V_per_m2": -7.22, "asymmetry": 0.0, "isotope": "63Cu", "quadrupole_coupling_size_MHz": 38.4, "highest_NQR_line_MHz": 19.2}, "In1": {"Vzz_1e21_V_per_m2": null}, "In2": {"Vzz_1e21_V_per_m2": 8.84, "asymmetry": 0.0, "isotope": "115In", "quadrupole_coupling_size_MHz": 165, "highest_NQR_line_MHz": 27.5}}}, "structure": {"cell": {"a": 4.315, "c": 27.087}, "sites": [["Pt", "6c", 0, 0, 0.0945], ["Cu", "3a", 0, 0, 0], ["In", "6c", 0, 0, 0.1996], ["In", "6c", 0, 0, 0.3807]], "relaxed_in": "r²SCAN", "starting_structure": "a calculated one from the Alexandria database"}, "ground_state": {"method": "r²SCAN", "program": "dft", "energy_above_hull_meV_per_atom": 108, "magnetic_order": "none"}, "notes_on_the_results": {"notes": ["In 10²¹ V/m², Vzz comes out as −0.6 (asymmetry 0.00) at In1. That isn't given as a value, since it changes much with the k-points.", "By Löwdin's projections in the DFT code, Pt's d orbitals hold 9.13 electrons, and dxy + dx²−y² − (dxz + dyz)/2 − dz² is +0.02, with z along the axis of Vzz. These counts move charge from anions to cations, so they compare only between sites with like neighbours, and to about 0.03 electron. A positive imbalance makes Vzz more positive, but uneven p orbitals, which aren't counted, often outweigh it.", "The gradient at Pt is what is left of large parts that cancel.", "At Cu and In2, a coarser mesh of k-points may change the gradient by up to a quarter, or by 0.04 × 10²¹ V/m² where it is small."]}, "run_times": {"this_property": ["r²SCAN single point with electric field gradients (7 atoms, 3,200 k-points): 64 s on 4 vCPUs (Intel Xeon).", "r²SCAN single point with electric field gradients on a coarser k-mesh as a check (7 atoms, 1,350 k-points): 38 s on 4 vCPUs (Intel Xeon).", "r²SCAN single point (7 atoms, 722 k-points): 24 s on 4 vCPUs (Intel Xeon).", "Together these used 8.4 vCPU-minutes."]}}